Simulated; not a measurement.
{"material": "amorphous SiO₂/largely crystalline HfO₂ with an oxide layer of 50% In and 50% U", "family": "dipole layers between amorphous silica and largely crystalline hafnia", "design": {"dopant": "U", "codopant": "In", "share": 50}, "added_cations_1e14_per_cm2": {"In": 3.63, "U": 3.63}, "method": "Learned potentials made this structure. NEP89 quenched the two films, and PET-MAD relaxed them, and then, with every mass set to 25 u, melted the middle of the stack at 5000 K, held it at 3200 K for 4.5 ps, cooled it to 1400 K in 9 ps and then to 100 K, and relaxed it. r²SCAN at 500 eV (PAW, Γ point, dipole correction) then relaxed it for up to 12 steps, towards 0.12 eV/Å. Atoms tagged 0 stayed where the potentials put them, and those tagged 2 moved as one body. The undoped stacks' and crystalline oxides' values were calculated beforehand in the DFT code, with the same PAW files. A threshold shift is the vacuum step of a blank, which is the same stack with a layer of HfO₂, less this stack's.", "check_against_measurements": "This method missed its check: for six elements, differences between mean shifts were 0.32 V off, where 0.25 was allowed and predicting no change gives 0.44. That supports a large change's direction, and not its size. The other quantities are unchecked. No measured shift was compared for In. No measured shift was compared for U.", "limits": "There is no silicon channel, gate metal or fixed charge, and the layer was put at the interface by hand. The potentials have no explicit long-range electrostatics. PET-MAD's energies favour large dipoles more than r²SCAN's do, so it probably exaggerates differences between layers. The slab's free faces can set its gap. The melt's height is fixed by an assumed volume for each oxide, which the added thickness mostly repeats.", "note": "This is one small glass. Its step scatters from glass to glass by 0.6 to 1.2 V, depending on the layer, so only the mean of many is a prediction. A state's shares are as the DFT code divides it among the atoms, and another division would give other shares.", "zero_of_the_shifts": "The blank only adds HfO₂ to HfO₂, which should shift nothing, yet its vacuum step lies 0.26 ± 0.05 V from that of the stack with no layer, for an unknown cause. So the zero of these shifts is unsure by about that much, and those from the blank were mostly more negative than the measured ones. This layer's mean shift is negative from the blank and positive from the stack with no layer, so the calculation doesn't show which way it moves a threshold.", "threshold_shift_of_all_cells_V": {"mean": -0.14, "standard_error": 0.062, "cells": 125, "mean_from_the_stack_with_no_layer": 0.115}, "r2SCAN": {"vacuum_step_hafnia_less_silica_eV": -1.511, "slab_gap_eV": 1.584, "highest_filled_state_shares": {"O": 0.84, "Si": 0.02, "Hf": 0.01, "In": 0.0, "U": 0.14}, "lowest_empty_state_shares": {"O": 0.1, "Si": 0.0, "Hf": 0.0, "In": 0.0, "U": 0.9}, "threshold_shift_V": 0.173, "largest_force_left_eV_per_angstrom": 0.117, "dopants": {"In": {"effective_coordination_number": 4.52, "oxygen_bond_angstrom": 2.09, "share_of_its_oxygens_on_Si": 0.56, "share_of_its_oxygens_on_Hf": 0.72}, "U": {"effective_coordination_number": 3.68, "oxygen_bond_angstrom": 1.957, "share_of_its_oxygens_on_Si": 0.33, "share_of_its_oxygens_on_Hf": 0.2}}, "Si_O_Si_bridges": 38, "oxygens_on_one_Si": 20, "O_O_bonds": 0}, "structure_from_the_learned_potentials": {"cell_angstrom": [10.5, 10.5, 30.0], "elements": "O Si O O O O Si O O O Si O O O Si O O Si O Si O Si O O O Si O Si Si O Si Si O O O O Si O O O O O Si O O O O O Si Si Si Si O O O O O O O O Si O O Si Si Si O O Si O Si O Hf O O O Hf Hf Hf O O O Hf Hf O O O Hf Hf O O Hf O O O O Hf O O Hf Hf Hf O O O O O O Hf O Hf O O O O O Hf O Hf Hf O Hf O Hf O O O O O O Hf O Hf O O O O O Hf Hf O O O O O In O O O In O O O U O U O U U O O O O O In In O O O O", "tags": "10101111011001011011101010001011110111000010000100101010010000010110110022222221112212211212111112211222112221112121212121212121221122121211121111111111111111111111111111", "positions_angstrom": [[6.884, 7.217, 18.046], [9.276, 6.598, 8.838], [1.574, 10.161, 10.702], [2.996, 5.014, 5.121], [7.082, 1.09, 11.414], [0.898, 8.366, 13.361], [0.512, 5.284, 16.211], [10.317, 1.833, 14.643], [1.563, 6.036, 6.852], [8.647, 6.522, 10.372], [0.152, 0.428, 10.972], [9.256, 2.443, 7.406], [2.486, 1.594, 8.846], [0.787, 6.281, 14.956], [8.118, 1.306, 7.295], [9.278, 0.08, 10.128], [5.203, 7.474, 10.493], [5.619, 5.34, 8.392], [4.47, 9.755, 11.349], [3.045, 9.409, 10.494], [4.368, 8.849, 16.914], [3.418, 9.474, 7.375], [3.976, 5.471, 11.909], [8.483, 7.932, 8.32], [6.661, 9.648, 9.742], [4.455, 5.193, 5.824], [5.246, 6.572, 5.462], [1.819, 4.564, 6.189], [4.45, 1.752, 15.787], [4.248, 5.209, 7.482], [7.662, 7.699, 16.716], [1.58, 2.691, 9.671], [7.207, 6.798, 15.462], [7.906, 3.442, 12.4], [0.328, 7.123, 8.785], [8.912, 7.03, 13.013], [9.575, 0.568, 13.971], [2.607, 3.624, 10.51], [0.644, 3.569, 8.693], [4.739, 2.2, 7.538], [10.146, 8.079, 6.411], [4.772, 8.794, 6.8], [7.906, 7.006, 11.771], [6.522, 4.073, 7.873], [7.016, 1.912, 6.261], [3.622, 9.763, 8.978], [6.17, 6.789, 7.92], [7.095, 8.456, 11.879], [5.922, 2.996, 6.782], [5.887, 7.631, 6.547], [7.638, 0.425, 10.05], [8.675, 8.676, 6.894], [3.432, 1.762, 18.712], [8.685, 10.321, 6.943], [0.565, 1.974, 10.707], [0.257, 4.085, 6.086], [2.465, 3.141, 6.71], [1.002, 6.133, 17.543], [2.119, 8.528, 7.228], [7.323, 1.287, 8.709], [10.026, 3.853, 7.539], [3.101, 0.407, 6.642], [5.366, 3.873, 5.522], [5.33, 6.017, 11.154], [0.922, 7.451, 7.291], [5.833, 8.922, 10.914], [6.674, 5.946, 12.027], [9.201, 5.213, 7.939], [3.48, 3.854, 11.843], [5.421, 5.006, 9.921], [3.167, 1.871, 7.39], [7.318, 8.254, 6.057], [9.742, 2.371, 23.349], [8.388, 9.375, 24.81], [3.137, 5.871, 24.819], [8.387, 5.871, 24.811], [9.755, 5.87, 23.342], [7.086, 4.119, 24.448], [9.755, 9.372, 23.341], [7.526, 1.77, 17.728], [1.571, 0.579, 20.348], [4.496, 7.554, 19.118], [1.84, 7.621, 24.449], [7.092, 7.622, 24.441], [1.566, 8.684, 16.466], [8.329, 0.635, 22.859], [5.938, 2.373, 24.877], [1.993, 2.711, 17.736], [8.356, 7.619, 20.758], [3.079, 4.114, 22.868], [4.792, 3.16, 16.567], [1.833, 0.623, 24.456], [9.526, 4.71, 16.212], [9.308, 7.752, 16.589], [9.668, 5.769, 21.26], [7.164, 9.281, 16.872], [0.177, 8.532, 18.037], [0.685, 2.371, 24.879], [5.608, 4.119, 23.064], [5.575, 2.312, 18.548], [3.236, 4.259, 20.685], [4.503, 5.872, 23.347], [0.359, 4.119, 23.066], [5.947, 5.876, 24.869], [10.191, 0.296, 12.514], [9.538, 2.347, 21.147], [3.092, 7.624, 22.865], [5.607, 0.625, 23.065], [4.491, 2.373, 23.356], [1.813, 8.09, 19.19], [3.513, 0.693, 20.554], [4.372, 5.903, 21.181], [5.948, 9.37, 24.871], [5.346, 0.424, 19.408], [5.618, 7.623, 23.053], [0.235, 2.049, 17.82], [7.086, 0.624, 24.448], [4.0, 9.338, 21.191], [4.502, 9.373, 23.349], [5.8, 9.12, 18.559], [3.129, 2.374, 24.837], [3.142, 7.573, 20.662], [8.33, 4.112, 22.86], [8.263, 4.016, 20.761], [0.696, 5.875, 24.873], [6.845, 4.573, 17.57], [3.136, 9.374, 24.821], [4.1, 2.462, 21.248], [0.359, 0.626, 23.066], [3.078, 0.635, 22.87], [9.914, 7.817, 14.472], [4.511, 4.177, 19.108], [1.834, 4.118, 24.455], [8.379, 2.373, 24.828], [2.822, 1.654, 15.825], [0.37, 7.622, 23.056], [6.966, 8.794, 20.114], [8.342, 7.624, 22.855], [10.154, 0.543, 20.387], [0.37, 5.639, 19.58], [9.643, 9.311, 21.244], [0.695, 9.369, 24.872], [7.25, 5.863, 20.601], [9.653, 7.29, 19.222], [5.308, 0.76, 16.731], [7.306, 0.674, 15.995], [6.784, 3.042, 19.977], [2.564, 3.814, 13.17], [1.895, 5.914, 20.856], [1.584, 2.689, 14.457], [7.278, 3.061, 15.242], [9.408, 4.313, 19.122], [5.535, 4.558, 14.082], [2.146, 6.822, 12.81], [5.075, 1.595, 14.269], [3.076, 7.469, 16.629], [1.597, 4.04, 16.13], [6.548, 2.459, 13.021], [6.24, 4.777, 15.768], [4.81, 2.968, 11.876], [1.724, 3.97, 19.295], [9.861, 10.154, 18.639], [2.674, 7.932, 11.034], [9.593, 9.753, 14.905], [5.765, 5.81, 19.222], [8.994, 3.149, 17.423], [4.321, 6.028, 16.59], [7.946, 0.862, 14.033], [0.984, 5.903, 11.815], [3.312, 7.383, 14.24]]}, "structure_after_r2SCAN": {"cell_angstrom": [10.5, 10.5, 30.0], "elements": "O Si O O O O Si O O O Si O O O Si O O Si O Si O Si O O O Si O Si Si O Si Si O O O O Si O O O O O Si O O O O O Si Si Si Si O O O O O O O O Si O O Si Si Si O O Si O Si O Hf O O O Hf Hf Hf O O O Hf Hf O O O Hf Hf O O Hf O O O O Hf O O Hf Hf Hf O O O O O O Hf O Hf O O O O O Hf O Hf Hf O Hf O Hf O O O O O O Hf O Hf O O O O O Hf Hf O O O O O In O O O In O O O U O U O U U O O O O O In In O O O O", "tags": "10101111011001011011101010001011110111000010000100101010010000010110110022222221112212211212111112211222112221112121212121212121221122121211121111111111111111111111111111", "positions_angstrom": [[7.607, 6.82, 18.362], [9.276, 6.598, 8.838], [1.646, 10.161, 10.686], [2.996, 5.014, 5.121], [7.202, 1.051, 11.374], [0.926, 8.278, 13.578], [0.915, 5.013, 16.139], [10.5, 1.54, 14.678], [1.563, 6.036, 6.852], [8.654, 6.51, 10.365], [0.217, 0.404, 10.933], [9.256, 2.443, 7.406], [2.486, 1.594, 8.846], [0.906, 6.055, 14.889], [8.118, 1.306, 7.295], [9.362, 0.077, 10.05], [5.234, 7.491, 10.512], [5.619, 5.34, 8.392], [4.579, 9.815, 11.314], [3.126, 9.429, 10.525], [4.744, 8.61, 17.245], [3.418, 9.474, 7.375], [3.994, 5.464, 11.915], [8.483, 7.932, 8.32], [6.764, 9.597, 9.729], [4.455, 5.193, 5.824], [5.246, 6.572, 5.462], [1.819, 4.564, 6.189], [4.792, 1.498, 15.535], [4.248, 5.209, 7.482], [8.155, 7.412, 16.965], [1.597, 2.705, 9.67], [7.743, 6.664, 15.602], [8.051, 3.466, 12.092], [0.328, 7.123, 8.785], [8.953, 6.92, 12.993], [9.62, 0.424, 13.903], [2.644, 3.652, 10.464], [0.644, 3.569, 8.693], [4.739, 2.2, 7.538], [10.146, 8.079, 6.411], [4.772, 8.794, 6.8], [7.932, 6.971, 11.772], [6.522, 4.073, 7.873], [7.016, 1.912, 6.261], [3.622, 9.763, 8.978], [6.17, 6.789, 7.92], [7.144, 8.435, 11.905], [5.922, 2.996, 6.782], [5.887, 7.631, 6.547], [7.722, 0.39, 10.0], [8.675, 8.676, 6.894], [3.873, 1.27, 18.583], [8.685, 10.321, 6.943], [0.616, 1.966, 10.734], [0.257, 4.085, 6.086], [2.465, 3.141, 6.71], [1.499, 5.842, 17.462], [2.119, 8.528, 7.228], [7.323, 1.287, 8.709], [10.026, 3.853, 7.539], [3.101, 0.407, 6.642], [5.366, 3.873, 5.522], [5.34, 6.025, 11.157], [0.922, 7.451, 7.291], [5.909, 8.923, 10.914], [6.682, 5.933, 12.032], [9.201, 5.213, 7.939], [3.551, 3.823, 11.79], [5.421, 5.029, 9.918], [3.167, 1.871, 7.39], [7.318, 8.254, 6.057], [10.277, 1.825, 23.284], [8.922, 8.829, 24.745], [3.672, 5.325, 24.755], [8.922, 5.324, 24.746], [10.29, 5.324, 23.278], [7.621, 3.572, 24.384], [10.29, 8.826, 23.276], [7.867, 1.498, 17.311], [2.052, 0.102, 20.334], [5.039, 6.938, 19.137], [2.375, 7.075, 24.385], [7.627, 7.076, 24.376], [1.989, 8.512, 16.572], [8.864, 0.089, 22.795], [6.472, 1.827, 24.813], [2.571, 2.362, 17.542], [8.84, 7.075, 20.705], [3.614, 3.567, 22.804], [5.098, 2.829, 16.462], [2.368, 0.077, 24.392], [9.957, 4.404, 16.286], [9.771, 7.635, 16.723], [10.195, 5.198, 21.175], [7.495, 8.915, 17.17], [0.67, 8.258, 18.168], [1.22, 1.825, 24.814], [6.143, 3.573, 23.0], [6.035, 1.896, 18.348], [3.692, 3.732, 20.61], [5.038, 5.325, 23.282], [0.894, 3.573, 23.002], [6.482, 5.33, 24.804], [10.25, 0.151, 12.462], [10.048, 1.868, 21.127], [3.626, 7.077, 22.8], [6.142, 0.079, 23.0], [5.026, 1.826, 23.291], [2.455, 7.76, 19.097], [4.001, 0.22, 20.416], [4.854, 5.334, 21.141], [6.483, 8.824, 24.806], [5.889, 0.053, 19.274], [6.153, 7.077, 22.988], [0.84, 1.668, 17.476], [7.621, 0.078, 24.383], [4.604, 8.845, 21.0], [5.037, 8.827, 23.284], [6.27, 8.621, 18.908], [3.664, 1.828, 24.773], [3.661, 7.049, 20.624], [8.865, 3.566, 22.796], [8.77, 3.488, 20.688], [1.231, 5.329, 24.809], [7.163, 4.29, 17.437], [3.671, 8.828, 24.756], [4.588, 1.942, 21.167], [0.894, 0.08, 23.001], [3.613, 0.089, 22.805], [9.92, 7.558, 14.545], [4.944, 3.663, 19.027], [2.369, 3.572, 24.391], [8.914, 1.827, 24.764], [3.167, 1.361, 15.6], [0.905, 7.076, 22.992], [7.457, 8.404, 20.432], [8.877, 7.077, 22.791], [10.645, 0.038, 20.54], [0.829, 5.102, 19.472], [10.215, 8.712, 21.209], [1.23, 8.822, 24.807], [7.737, 5.322, 20.658], [10.249, 6.853, 19.235], [5.632, 0.396, 16.338], [7.606, 0.032, 15.857], [7.295, 2.617, 19.756], [2.645, 3.648, 13.108], [2.385, 5.45, 20.705], [1.787, 2.39, 14.382], [7.591, 3.268, 14.862], [9.876, 3.764, 19.028], [5.577, 4.543, 14.078], [2.286, 6.822, 12.979], [5.312, 1.577, 13.996], [3.463, 7.286, 16.782], [2.032, 3.814, 15.978], [6.741, 2.52, 12.848], [6.45, 4.634, 15.693], [4.94, 3.029, 11.75], [2.193, 3.494, 19.189], [10.274, 9.86, 18.734], [2.782, 8.017, 11.254], [9.391, 9.561, 14.833], [6.294, 5.226, 19.226], [9.536, 2.654, 17.239], [4.748, 5.846, 16.623], [8.049, 0.884, 13.954], [1.109, 5.962, 11.96], [3.478, 7.313, 14.453]]}, "run_times": ["melt and quench of 2 cells with the learned potential PET-MAD, 64 runs (170 atoms): 2,720 to 5,560 s each on 4 vCPUs (AMD EPYC, Intel Xeon).", "r²SCAN relaxation, 128 runs (170 atoms): 458 to 3,159 s each on 16 vCPUs (AMD EPYC, Intel Xeon).", "HSE06 single point, 4 runs (170 atoms): 828 to 1,350 s each on 16 vCPUs (AMD EPYC, Intel Xeon)."]}